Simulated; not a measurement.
{"what": "The passage of one Sb atom through monolayer 1H-MoSe₂ with two Se vacancies, one in each face and as close as they can be.", "series": ["Metals through monolayer 1H-MoSe₂ with two Se vacancies, one in each face and as close as they can be (the metal changes)", "Sb through openings in monolayer 1H-MoSe₂ (the opening changes)", "Sb through sheets with two chalcogen vacancies, one in each face and as close as they can be (the sheet changes)"], "method": "Plane-wave PAW DFT in our DFT code, with a smooth cutoff about 450 eV, Gaussian smearing of 0.01 eV, a dipole correction and a search for lower electronic states at each minimum and top. Structures, and every value that names no other method, are from r²SCAN+rVV10 on Γ alone, at its own lattice constant. The values of HSE06+rVV10, rev-vdW-DF2, RPBE are single points at those structures, and not their own minima or saddles. HSE06's rVV10 has our DFT code's own fitted damping. RPBE has no dispersion. Each value under energies includes the change that r²SCAN+rVV10 gave on a Γ-centred 3×3 k-mesh. The periodic cell is neutral, with one guest, and the sheet free-standing, with no substrate, metal film or field. Energies are static, with no zero-point or thermal terms, and with collinear spin and no spin–orbit coupling.", "search": "The learned potential PET-MAD-S 1.6 proposed the structures: it dropped the atom on up to ten spots of each face (or of one, where they're alike) and put it at 16 random places in the sheet, all within 2.5 Å of the defect's middle, and relaxed 12 ways through, of which 2 had their minima relaxed in DFT. The minima and tops given here were then relaxed in r²SCAN+rVV10, with every atom free and the cell fixed, the tops by a climbing elastic band. The atom was also dropped into the widest channel in r²SCAN+rVV10 itself. The path is the lowest over all those hops, which may be joined through copies by symmetry. Hops that looked far lower than the highest weren't climbed. No path was tried on which the atom stays behind in place of one of the sheet's, so a lower route may exist.", "lab_check": "The barriers are unchecked, as we found no measured one for a metal's passage through a known opening. Against related measurements, mostly on supported sheets or bulk crystals, r²SCAN+rVV10 missed two of our marks. Taking a top under the free atom's energy plus 0.3 eV as passable, it gave 4 of 5 reported outcomes (3 of them inferred with DFT's help), but not the only one that was blocked, Au at bilayer silica. For K on graphene it gave a binding 46% (0.46 eV) stronger, and a height just over 7% lower, than those on graphite, against marks of 25% and 7%. It met our marks on 6 bond lengths in graphene's holes (1.2% off on average; 4 are EXAFS fits of N-doped carbon powders) and on adatoms' sites and magnetism (5 of 6 right, but not Co's site).", "known_errors": "The search can miss a lower path or minimum. A second one, with other random starts and twice the effort, moved 5 of 58 random cases' barriers by over 0.1 eV: one down by 0.4 eV (53%), and four up by 8 to 14%. Another learned potential led DFT to a barrier over 0.1 eV lower in 2 of 27 (by 4 to 5%), and to such a deeper minimum in 1 of 28 (by 7% of its binding). Cells about twice as large moved 10 barriers by 0.05 eV on average (1.5% of their mean, but 45% of the smallest), and their binding energies by up to 7%, though the cases that depend most on the k-mesh weren't among them. In 4 cases VASP, on the same structures, differed by up to 0.02 eV in the barrier (at most 8%) and up to 0.13 eV in the binding energy (29% of that one).", "definitions": "A minimum counts if the guest has pulled none of the sheet's atoms from its place and lies within 3.3 Å of the defect's axis, or else only where no other was found. A landing is the lowest such one that an atom dropped from that side relaxed into, which can lie within the sheet, or at which the proposed paths stopped at over 2.2 Å from the middle on that side, if the way from there has the same top. A barrier is the path's top over that landing, so it leaves out the energy to get away again afterwards. The binding energy is the free atom's and the empty sheet's, less that of the deepest minimum that counts, which needn't lie on the path. A height is over the sheet's middle plane, as that lies about the atom. The solid metal is rhombohedral Sb.", "empty_sheet": {"cell": "Mo27Se52", "unstrained_lattice_constant_A": 3.304, "faces_are_alike": true, "widest_straight_channel_radius_to_the_nuclei_A": 1.78, "cell_moment_muB": {"r²SCAN+rVV10": 0.0, "HSE06+rVV10": 0.0, "rev-vdW-DF2": 0.0, "RPBE": 0.0}, "highest_filled_and_lowest_empty_level_from_the_upper_vacuum_eV": {"r²SCAN+rVV10": [-5.6, -4.43], "HSE06+rVV10": [-5.84, -4.25]}, "about": "This is the lowest form that was found from starts near the plain cut. One whose atoms have hopped to other sites could be lower.", "largest_move_as_the_opening_relaxed_A": 0.28}, "free_atom_moment_muB": {"r²SCAN+rVV10": 3.0, "HSE06+rVV10": 3.0, "rev-vdW-DF2": 3.0, "RPBE": 3.0}, "outcome": "In r²SCAN+rVV10 the opening holds the atom 2.7 eV more tightly than the perfect sheet does, so getting away costs more than passing.", "energies": {"barrier_from_above_eV": {"r²SCAN+rVV10": 2.1, "HSE06+rVV10": 1.84, "rev-vdW-DF2": 2.17, "RPBE": 2.3}, "binding_energy_eV": {"r²SCAN+rVV10": 2.98, "HSE06+rVV10": 3.45, "rev-vdW-DF2": 3.08, "RPBE": 2.13}, "top_over_the_free_atom_eV": {"r²SCAN+rVV10": -0.88, "HSE06+rVV10": -1.61, "rev-vdW-DF2": -0.91, "RPBE": 0.16}, "deepest_minimum_over_the_solid_metal_eV": {"r²SCAN+rVV10": -0.18}, "top_over_the_solid_metal_eV": {"r²SCAN+rVV10": 1.91}, "deepest_minimum_over_an_adatom_on_the_perfect_sheet_eV": {"r²SCAN+rVV10": -2.69, "HSE06+rVV10": -3.11, "rev-vdW-DF2": -2.73, "RPBE": -2.2}, "top_over_an_adatom_on_the_perfect_sheet_eV": {"r²SCAN+rVV10": -0.59, "HSE06+rVV10": -1.27, "rev-vdW-DF2": -0.56, "RPBE": 0.09}}, "agreement": {"barrier_from_above": "The 4 functionals span 0.46 eV (22% of r²SCAN+rVV10's value), and agree on the sign.", "binding_energy": "The 4 functionals span 1.32 eV (44% of r²SCAN+rVV10's value), and agree on the sign.", "top_over_the_free_atom": "The 4 functionals span 1.77 eV (201% of r²SCAN+rVV10's value), and differ in sign."}, "rates": {"about": "log₁₀ of the passages a second of an atom at the upper landing, by Arrhenius's law with an assumed, and not calculated, attempt frequency of 10¹³ per second. It leaves out getting away on the far side, and the atom's leaving by easier ways.", "at_100_C": {"r²SCAN+rVV10": -15.4, "HSE06+rVV10": -11.9, "rev-vdW-DF2": -16.3, "RPBE": -18.1, "spread_in_decades": 6.2}, "at_400_C": {"r²SCAN+rVV10": -2.7, "HSE06+rVV10": -0.8, "rev-vdW-DF2": -3.2, "RPBE": -4.2, "spread_in_decades": 3.4}}, "landing_from_above": {"height_A": 2.15, "nearest_neighbours_A": {"Mo": [2.75, 2.76, 2.76]}, "guest_hirshfeld_moment_muB": 0.21, "guest_bader_charge_e": 0.06, "largest_move_of_a_sheet_atom_A": 0.22, "cell_moment_muB": {"r²SCAN+rVV10": 1.0, "HSE06+rVV10": 1.0, "rev-vdW-DF2": 1.0, "RPBE": 1.0}, "highest_filled_and_lowest_empty_level_from_the_upper_vacuum_eV": {"r²SCAN+rVV10": [-5.42, -5.12], "HSE06+rVV10": [-5.66, -5.05]}}, "top_of_the_path": {"height_A": 1.34, "nearest_neighbours_A": {"Mo": [2.61, 2.61, 2.69]}, "guest_hirshfeld_moment_muB": 0.07, "guest_bader_charge_e": -0.2, "sheet_bonds_opened": ["Mo–Mo from 2.82 to 4.25 Å", "Mo–Mo from 2.82 to 4.25 Å", "Mo–Mo from 2.82 to 3.54 Å"], "sheet_bonds_made": ["Mo–Mo from 3.49 to 2.76 Å", "Mo–Mo from 3.49 to 2.76 Å"], "largest_move_of_a_sheet_atom_A": 1.26, "cell_moment_muB": {"r²SCAN+rVV10": 1.0, "HSE06+rVV10": 1.0, "rev-vdW-DF2": 1.0, "RPBE": 1.0}, "highest_filled_and_lowest_empty_level_from_the_upper_vacuum_eV": {"r²SCAN+rVV10": [-5.07, -4.64], "HSE06+rVV10": [-5.44, -4.55]}, "energy_of_bending_the_sheet_alone_eV": 4.09}, "path": {"about": "From above to below, in r²SCAN+rVV10, without the finer mesh. Energies count from the landing from above, and the images' include the smearing's entropy.", "steps": [{"minimum_eV": 0.0, "height_A": 2.15, "nearest_neighbours_A": {"Mo": [2.75, 2.76, 2.76]}}, {"hop": "climbed", "top_eV": 2.08, "images_height_A": [2.15, 1.74, 1.34, 0.78, 0.26, -0.24], "images_eV": [0.0, 0.5, 2.08, 1.91, 1.72, 1.72], "images_cell_moment_muB": [1.0, 1.0, 1.0, 1.0, 1.0, 1.0]}, {"minimum_eV": 1.72, "height_A": -0.24, "nearest_neighbours_A": {"Mo": [2.55, 2.55, 2.65]}}, {"hop": "climbed", "top_eV": 2.08, "images_height_A": [-0.24, -0.73, -1.34, -1.59, -1.89, -2.15], "images_eV": [1.72, 1.88, 2.08, 0.99, 0.21, 0.0], "images_cell_moment_muB": [1.0, 1.0, 1.0, 1.0, 1.0, 1.0]}, {"minimum_eV": 0.0, "height_A": -2.15, "nearest_neighbours_A": {"Mo": [2.75, 2.76, 2.76]}}], "crosses_this_far_from_the_axis_A": 0.7, "higher_paths_tops_eV": [2.58]}, "structures": {"about": "Cartesian positions in Å, from r²SCAN+rVV10, of the guest and of 24 of the sheet's atoms about its way.", "cell": [[14.866, 8.583, 0.0], [-14.866, 8.583, 0.0], [0.0, 0.0, 17.0]], "empty": ["Mo 3.24 -1.87 0.00", "Mo 1.41 0.81 0.00", "Se 3.15 0.02 1.65", "Se 3.15 0.02 -1.65", "Mo 4.89 0.96 0.00", "Mo -1.41 0.81 0.00", "Mo -3.28 3.76 0.00", "Se -1.59 2.72 1.65", "Se -1.59 2.72 -1.65", "Mo 0.00 3.74 0.00", "Se 1.59 2.72 1.65", "Se 1.59 2.72 -1.65", "Mo 3.28 3.76 0.00", "Mo -1.62 -4.72 0.00", "Mo -3.24 -1.87 0.00", "Se -1.56 -2.74 1.65", "Se -1.56 -2.74 -1.65", "Mo 1.62 -4.72 0.00", "Mo 0.00 -1.63 0.00", "Se 1.56 -2.74 1.65", "Se 1.56 -2.74 -1.65", "Mo -4.89 0.96 0.00", "Se -3.15 0.02 1.65", "Se -3.15 0.02 -1.65"], "landing_from_above": ["Sb 0.03 0.00 2.20", "Mo 3.26 -1.87 0.05", "Mo 1.55 0.94 0.11", "Se 3.28 0.03 1.71", "Se 3.18 0.01 -1.60", "Mo 4.93 0.96 0.00", "Mo -1.50 0.84 0.06", "Mo -3.28 3.78 -0.01", "Se -1.63 2.80 1.67", "Se -1.57 2.74 -1.62", "Mo 0.02 3.77 0.04", "Se 1.68 2.86 1.71", "Se 1.61 2.78 -1.62", "Mo 3.30 3.81 -0.01", "Mo -1.65 -4.76 -0.01", "Mo -3.27 -1.90 0.03", "Se -1.64 -2.87 1.70", "Se -1.60 -2.78 -1.62", "Mo 1.63 -4.74 0.00", "Mo -0.05 -1.78 0.09", "Se 1.60 -2.83 1.70", "Se 1.58 -2.74 -1.60", "Mo -4.92 0.95 -0.01", "Se -3.26 0.00 1.67", "Se -3.18 -0.01 -1.62"], "top_of_the_path": ["Sb 0.27 0.15 1.47", "Mo 3.32 -1.99 0.07", "Mo 2.43 1.40 0.47", "Se 3.60 -0.25 1.90", "Se 3.25 -0.02 -1.50", "Mo 5.08 0.75 0.04", "Mo -1.79 1.01 0.11", "Mo -3.32 3.83 -0.03", "Se -1.73 2.94 1.72", "Se -1.63 2.81 -1.62", "Mo -0.06 3.87 0.07", "Se 1.58 3.25 1.90", "Se 1.60 2.82 -1.50", "Mo 3.19 4.02 0.04", "Mo -1.69 -4.76 -0.02", "Mo -3.27 -1.89 0.04", "Se -1.67 -2.92 1.73", "Se -1.65 -2.81 -1.64", "Mo 1.66 -4.79 -0.03", "Mo -0.02 -2.05 0.11", "Se 1.68 -2.97 1.72", "Se 1.62 -2.81 -1.62", "Mo -4.97 0.91 -0.02", "Se -3.36 0.01 1.73", "Se -3.26 -0.02 -1.64"]}, "run_times": ["relaxation with r²SCAN+rVV10 in our DFT code (3 atoms): 7 s on 8 vCPUs (AMD EPYC).", "starting structures, relaxed by the learned potential PET-MAD-S 1.6 (79 atoms): 41 s on 4 vCPUs (AMD EPYC).", "r²SCAN+rVV10 relaxations in our DFT code, with searches for lower electronic states, 18 runs (79 to 80 atoms): 153 to 772 s each on 16 vCPUs (AMD EPYC, Intel Xeon).", "a search for resting places and paths, by the learned potential PET-MAD-S 1.6 (80 atoms): 867 s on 8 vCPUs (Intel Xeon).", "r²SCAN+rVV10 climbing elastic band in our DFT code, with a search for lower electronic states at its top, 4 runs (80 atoms): 1,760 to 3,296 s each on 16 vCPUs (AMD EPYC, Intel Xeon).", "single points in our DFT code, with searches for lower electronic states, by r²SCAN+rVV10, rev-vdW-DF2, RPBE, 4 runs (1 to 80 atoms): 48 to 2,092 s each on 16 vCPUs (AMD EPYC, Intel Xeon).", "HSE06+rVV10 single point in our DFT code, started from r²SCAN+rVV10's, with searches for lower electronic states, 2 runs (80 atoms): 1,908 to 2,718 s each on 16 vCPUs (AMD EPYC, Intel Xeon).", "single points in our DFT code, with searches for lower electronic states, by r²SCAN+rVV10 (79 atoms): 1,266 s on 16 vCPUs (Intel Xeon).", "HSE06+rVV10 single point in our DFT code, started from r²SCAN+rVV10's, with searches for lower electronic states, 2 runs (1 to 79 atoms): 15 to 49 s each on one H200.", "r²SCAN+rVV10 relaxation of the solid metal in our DFT code (2 atoms): 16 s on 8 vCPUs (AMD EPYC)."]}